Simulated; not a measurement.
{"formula": "In3GaO6", "space_group": "R-3", "property": "point defect", "of": {"defect": "N on O's site", "site": ["O", "18f", 0.0241, 0.2036, 0.4026]}, "method": {"name": "HSE06 supercell at one k-point, with the atoms held where r²SCAN left them after a search in PBEsol, and corrected for its size", "program": "VASP 6.6.1, with our DFT code for the band gap and the permittivities, and pydefect 0.10.1 for the correction", "known_error": "Only two deep acceptors' levels were checked, which were 0.06 and 0.13 eV deeper than measured."}, "notes": ["The remaining notes are on the crystal's structure and ground state.", "The gap of an oxide of Zn, Cd, In or tetravalent Sn in r²SCAN is often half the real one."], "caution": "Some of these results are doubtful; see the notes after them.", "values": {"host_band_gap_eV": 3.0, "stable_charges": [3, 0, -1], "further_charges_may_be_stable": true, "transition_levels": [{"charges": "+3/0", "above_valence_band_eV": 1.36, "below_conduction_band_eV": 1.63}, {"charges": "0/-1", "above_valence_band_eV": 1.93, "below_conduction_band_eV": 1.06}]}, "structure": {"cell": {"a": 8.94, "c": 10.578}, "sites": [["In", "18f", 0.0426, 0.2667, 0.2067], ["Ga", "3a", 0, 0, 0], ["Ga", "3b", 0, 0, 0.5], ["O", "18f", 0.0241, 0.2036, 0.4026], ["O", "18f", 0.0268, 0.185, 0.883]], "relaxed_in": "r²SCAN", "starting_structure": "a calculated one from the Alexandria database"}, "ground_state": {"method": "r²SCAN", "program": "our DFT code", "energy_above_hull_meV_per_atom": 20, "magnetic_order": "none"}, "notes_on_the_results": {"notes": ["Charges from +3 to −1 were calculated, in a supercell of 80 atoms whose images lie 10.6 Å apart. There, at one mean-value k-point, away from Γ, VASP relaxed 18 defect structures with PBEsol, and then, with r²SCAN, the best at each charge that the defect held. A relaxation stops, often at its first step in the second functional, once it is predicted to gain under 4 meV more in the first or 8 meV in the second, and that gain is counted. One that runs out of steps may have up to 50 meV left. The size correction (after Kumagai and Oba) uses a static permittivity of 10.4 to 11.8 by axis. Of two sites it is on the one that is lowest at a charge of −1, by 0.05 eV in PBEsol. Its other charges were started only there, and on another site its levels may differ.", "VASP then ran HSE06 on five of the defect's structures and on the perfect cell, with the atoms held. Those are the states that were stable in r²SCAN or might become so, and the hybrid hasn't tested any other charge. The valence-band top is the perfect cell's highest level, moved by r²SCAN's step from its k-point to the true top, and the gap of 3.0 eV is HSE06's by our DFT code.", "As the Fermi level rises through the gap, the defect's charge goes from +3 to 0, then −1. (+3/0) lies 1.36 eV above the valence-band top and 1.63 eV below the conduction-band bottom. It takes more than one electron at once (negative U), and there the charge +2 lies 1.43 eV higher and +1 lies 0.37 eV higher. (0/−1) lies 1.93 eV above the valence-band top and 1.06 eV below the conduction-band bottom.", "Counting from the valence-band top, the study from r²SCAN's energies, in the same gap, has (+3/0) at 1.18 eV; (0/−1) at 2.04 eV.", "At a charge of −1, it has 1 Ga at 1.95 Å and 3 In at 2.09 to 2.17 Å, where O had 1 Ga at 2.01 Å and 3 In at 2.13 to 2.25 Å. At a charge of 0, with one unpaired electron and 69% of the atoms' spin on one N, it has 1 Ga at 2.00 Å and 3 In at 2.15 to 2.36 Å, where O had 1 Ga at 2.01 Å and 3 In at 2.13 to 2.25 Å. At a charge of +3, it has 2 O at 1.45 to 1.51 Å, 1 Ga at 1.91 Å and 1 In at 2.22 Å, where O had 1 Ga at 2.01 Å and 3 In at 2.13 to 2.25 Å (of which 2 In are now 2.88 to 4.01 Å away), and lies 1.6 Å off the site.", "At a charge of +3, HSE06 leaves a force of 0.7 eV/Å, net of any in the perfect cell, on an atom, so that state might gain up to some tenths of an eV by relaxing.", "No charge more positive than +3 was calculated, though it may reach one, so a level may be missing. Only the nearest neighbours are listed, so longer bonds may be left out.", "HSE06 often makes so wide a gap too narrow, by a few tenths of an eV or, in the widest, by over 2 eV, so levels may lie further from one edge or both than is given, and one just inside the true gap may be missed."]}, "run_times": {"this_property": ["Our DFT code, r²SCAN single point (20 atoms, 54 k-points): 14 s on 4 vCPUs (Intel Xeon).", "Our DFT code, HSE06 single point with band energies (20 atoms, 54 k-points, bands at 2 k-points): 84 s on 16 vCPUs (AMD EPYC).", "Our DFT code, r²SCAN single point with band energies (20 atoms, 81 k-points, bands at 4 k-points): 14 s on 4 vCPUs (AMD EPYC).", "Our DFT code, r²SCAN DFPT Γ-point phonons, permittivity and Born charges with their ground state (20 atoms, 54 k-points, further k-points of its own for the field's response): 79 s on 16 vCPUs (AMD EPYC).", "pydefect, finite-size charge corrections, 24 runs: 2 to 3 s each on 4 vCPUs, summing to 55 s.", "Its runs, timed or not, include those on the perfect crystal, and the semilocal search for the defect's structures."]}}